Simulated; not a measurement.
{"formula": "K3Sc2TiTe6", "space_group": "C2/m", "property": "relaxed structure and formation energy", "method": {"name": "r²SCAN+rVV10", "program": "dft"}, "notes": ["A learned potential took the relaxation's first steps, and DFT finished it. No distortion of lower symmetry was looked for, except any that an order of spins or orbitals brings, so the crystal may be unstable against one.", "The values with spin–orbit coupling rest on a further run, with no atom moved and the spins started along c. All the others leave it out.", "The hull is built from a list of measured and predicted phases of these elements, in the same method. Most of those were relaxed by a learned potential and then loosely by DFT, which in a few left the potential's cell as it was.", "In our tests the cohesive energies of 22 transition metals missed by 0.4 eV per atom on average, and a compound carries its elements' errors in proportion.", "A label such as K1 counts that element's sites, in the structure's order.", "The formation energy is relative to bcc K, hcp Sc (ferromagnetic in r²SCAN+rVV10, unlike the real metal; the moments lower that metal by about 40 meV per Sc atom), ω-Ti (lower in r²SCAN+rVV10 than its usual form) and trigonal Te.", "Our list of phases has no other structure of this formula, so none was compared.", "Its gap is called direct or indirect in the zone of the magnetic cell, which is twice as large as the crystal's primitive cell and folds its bands.", "Without a U, the gap in r²SCAN+rVV10 of a compound with moments on an open d shell can be several times too narrow.", "r²SCAN+rVV10 can choose the wrong magnetic order, or give one to a crystal that really has none."], "caution": "Some of these results are doubtful; see the notes after them.", "values": {"formation_energy_eV_per_atom": -1.329, "energy_above_hull_meV_per_atom": 9, "cohesive_energy_eV_per_atom": 3.92, "band_gap_eV": 0.59, "gap_is_direct": false, "least_direct_gap_eV": 0.65, "density_g_per_cm3": 4.5, "volume_Å3_per_atom": 31.38, "magnetic_order": "antiferromagnetic", "kind_of_order_is_decided_in_this_method": false, "net_moment_μB_per_formula_unit": 0.0, "formation_energy_with_spin_orbit_eV_per_atom": -1.321, "band_gap_with_spin_orbit_eV": 0.5, "dimensions_of_bonding": 3, "is_polar": false, "nearest_neighbours_Å": {"Ti–Te": 2.88, "Sc–Te": 2.94, "K–Te": 3.43}, "neighbours": {"K1": "6 Te (4 at 3.43 and 2 at 3.49 Å) [KTe₆ octahedron, angles 75 to 105°]", "K2": "6 Te (2 at 3.43, 2 at 3.45 and 2 at 3.47 Å) [KTe₆ octahedron, angles 74 to 105°]", "Sc": "6 Te (4 at 2.94 and 2 at 2.95 Å) [ScTe₆ octahedron, angles 85 to 93°]", "Ti": "6 Te (2 at 2.88 and 4 at 2.89 Å) [TiTe₆ octahedron]", "Te1": "1 Ti at 2.88 Å, 2 Sc at 2.95 Å and 3 K (2 at 3.45 and 1 at 3.49 Å)", "Te2": "1 Ti at 2.89 Å, 2 Sc at 2.94 Å and 3 K (2 at 3.43 and 1 at 3.47 Å)"}, "lowest_mixture_of_other_formulas": [{"formula": "KScTe2", "space_group": "R-3m", "share_of_atoms": 0.667, "formation_energy_eV_per_atom": -1.485, "structure_is_by_analogy": true}, {"formula": "K4TiTe4", "space_group": "P4_2/nmc", "share_of_atoms": 0.171, "formation_energy_eV_per_atom": -1.169, "structure_is_by_analogy": true}, {"formula": "KTi12Te16", "space_group": "P-1", "share_of_atoms": 0.11, "formation_energy_eV_per_atom": -0.905, "structure_is_by_analogy": true}, {"formula": "KTi5Te8", "space_group": "C2/m", "share_of_atoms": 0.053, "formation_energy_eV_per_atom": -0.934, "structure_is_by_analogy": true}], "energy_above_that_mixture_meV_per_atom": 9}, "structure": {"cell": {"a": 7.338, "b": 12.73, "c": 8.424, "beta": 106.86}, "sites": [["K", "2a", 0, 0, 0], ["K", "4g", 0, 0.3313, 0], ["Sc", "4h", 0, 0.167, 0.5], ["Ti", "2d", 0, 0.5, 0.5], ["Te", "4i", 0.2396, 0, 0.6982], ["Te", "8j", 0.2299, 0.3366, 0.6984]], "relaxed_in": "r²SCAN+rVV10", "before_relaxation": {"source": "a calculated one from the Alexandria database", "space_group": "C2/m", "cell": {"a": 7.366, "b": 12.76, "c": 8.56, "beta": 106.69}, "sites": [["K", "2a", 0, 0, 0], ["K", "4g", 0, 0.3305, 0], ["Sc", "4h", 0, 0.1662, 0.5], ["Ti", "2d", 0, 0.5, 0.5], ["Te", "4i", 0.2407, 0, 0.6967], ["Te", "8j", 0.2277, 0.3374, 0.6956]]}}, "notes_on_the_results": {"notes": ["The lowest orders lie so close that the rougher and the final runs rank them differently, so the kind of order isn't decided.", "Through its 6 Te, Sc shares edges with 3 Sc and 3 Ti. Through its 6 Te, Ti shares edges with 6 Sc. That count leaves out K.", "In its magnetic order, a distortion shifts atoms by up to 0.02 Å, which is averaged out in the structure that is given."], "on_the_method": {"known_error": "On compounds with a large volume per atom in our tests, it missed measured formation enthalpies by 0.06 eV per atom and volumes by 1.7% on average. Its competing phases and elements may have used any of our builds. Put on one zero, their energies agreed within 0.13 meV per atom in nine of ten, but about one magnetic run in fifty ended in another state."}}, "run_times": {"relaxation_and_ground_state": ["The learned potential PET-MAD, first guess at the structure, which DFT may not use (12 atoms): 20 s on 4 vCPUs (AMD EPYC).", "r²SCAN+rVV10 single point, 2 runs (12 atoms): 16 s (48 k-points, light settings) and 43 s (3×3×3 k-mesh, spin-polarised) on 4 vCPUs (Intel Xeon).", "r²SCAN+rVV10 single point, 11 runs (spin-polarised): from 18 s (12 atoms, 48 k-points, light settings) to 3.2 min (24 atoms, 72 k-points) on 16 vCPUs, summing to 9.3 min.", "r²SCAN+rVV10 relaxation, 2 runs (spin-polarised): 1.7 min (12 atoms, 48 k-points, 5 steps) and 2.0 min (24 atoms, 32 k-points, 8 steps) on 16 vCPUs (Intel Xeon).", "r²SCAN+rVV10 single point with band energies, 4 runs (24 atoms, spin-polarised): from 54 s (18 k-points, bands at 14 k-points) to 3.6 min (72 k-points, bands at 45 k-points) on 16 vCPUs, summing to 11 min.", "r²SCAN+rVV10+SOC single point with band energies (24 atoms, 18 k-points, bands at 14 k-points): 3.0 min on 16 vCPUs (Intel Xeon).", "Together these used 7.3 vCPU-hours."]}}